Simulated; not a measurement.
{"material": "amorphous SiO₂/largely crystalline HfO₂ with an oxide layer of 75% C and 25% Ag", "family": "dipole layers between amorphous silica and largely crystalline hafnia", "design": {"dopant": "C", "codopant": "Ag", "share": 25}, "added_cations_1e14_per_cm2": {"Ag": 1.81, "C": 5.44}, "method": "Learned potentials made this structure. NEP89 quenched the two films, and PET-MAD relaxed them, and then, with every mass set to 25 u, melted the middle of the stack at 5000 K, held it at 3200 K for 4.5 ps, cooled it to 1400 K in 9 ps and then to 100 K, and relaxed it. r²SCAN at 500 eV (PAW, Γ point, dipole correction) then relaxed it for up to 12 steps, towards 0.12 eV/Å. Atoms tagged 0 stayed where the potentials put them, and those tagged 2 moved as one body. The undoped stacks' and crystalline oxides' values were calculated beforehand in the DFT code, with the same PAW files. A threshold shift is the vacuum step of a blank, which is the same stack with a layer of HfO₂, less this stack's. In trials with C alone, no chain of bonds joined the silica to the hafnia in 12 of 16 cells. The shift of such a cell is that of two separate faces with the oxide between them, and not of a bonded gate stack. About half of the carbon was free CO₂.", "check_against_measurements": "This method missed its check: for six elements, differences between mean shifts were 0.32 V off, where 0.25 was allowed and predicting no change gives 0.44. That supports a large change's direction, and not its size. The other quantities are unchecked. No measured shift was compared for Ag. No measured shift was compared for C.", "limits": "There is no silicon channel, gate metal or fixed charge, and the layer was put at the interface by hand. The potentials have no explicit long-range electrostatics. PET-MAD's energies favour large dipoles more than r²SCAN's do, so it probably exaggerates differences between layers. The slab's free faces can set its gap. The melt's height is fixed by an assumed volume for each oxide, which the added thickness mostly repeats.", "note": "This is one small glass. Its step scatters from glass to glass by 0.6 to 1.2 V, depending on the layer, so only the mean of many is a prediction. A state's shares are as the DFT code divides it among the atoms, and another division would give other shares.", "zero_of_the_shifts": "The blank only adds HfO₂ to HfO₂, which should shift nothing, yet its vacuum step lies 0.26 ± 0.05 V from that of the stack with no layer, for an unknown cause. So the zero of these shifts is unsure by about that much, and those from the blank were mostly more negative than the measured ones.", "threshold_shift_of_all_cells_V": {"mean": -0.97, "standard_error": 0.121, "cells": 117, "mean_from_the_stack_with_no_layer": -0.696}, "left_out_of_the_mean_because": "the gap was under 0.2 eV", "r2SCAN": {"vacuum_step_hafnia_less_silica_eV": -4.915, "slab_gap_eV": 0.043, "highest_filled_state_shares": {"Si": 0.02, "O": 0.51, "Hf": 0.0, "C": 0.0, "Ag": 0.47}, "lowest_empty_state_shares": {"Si": 0.0, "O": 0.4, "Hf": 0.59, "C": 0.01, "Ag": 0.0}, "threshold_shift_V": 3.648, "largest_force_left_eV_per_angstrom": 1.361, "dopants": {"Ag": {"effective_coordination_number": 1.84, "oxygen_bond_angstrom": 2.089, "share_of_its_oxygens_on_Si": 0.75, "share_of_its_oxygens_on_Hf": 0.25}, "C": {"effective_coordination_number": 2.3, "oxygen_bond_angstrom": 1.203, "share_of_its_oxygens_on_Si": 0.07, "share_of_its_oxygens_on_Hf": 0.5}}, "Si_O_Si_bridges": 47, "oxygens_on_one_Si": 3, "O_O_bonds": 0}, "structure_from_the_learned_potentials": {"cell_angstrom": [10.5, 10.5, 30.0], "elements": "Si O Si O O O O O O Si O O Si O O O Si O O O Si O O O Si O O O O O Si O Si Si Si Si Si Si O O O O O Si Si O O O Si O O Si O Si Si O O Si O Si O O O O Si O O O O O Si O O O O Hf O O O O Hf O O Hf O Hf Hf O O O O O Hf O Hf O Hf O Hf Hf Hf O Hf O Hf O Hf O Hf O O Hf O O Hf O Hf O O O O O O Hf Hf Hf Hf O O O O Hf O O O O O O O O O Hf O O O C C O C C C Ag O O C Ag O O O O O O O O O", "tags": "110101100111101110000000111110101111000111001001001010011001101110010001122221121222121211112112111212122211222112112211121112211222222211112212111111111111111111111", "positions_angstrom": [[9.29, 3.93, 13.125], [8.306, 2.59, 13.071], [9.562, 9.841, 6.576], [9.839, 7.152, 12.052], [8.583, 8.67, 5.968], [10.413, 3.711, 12.002], [1.119, 1.623, 12.044], [3.155, 3.699, 8.131], [9.185, 4.072, 5.871], [2.453, 6.284, 11.064], [1.766, 0.04, 9.972], [0.271, 9.538, 11.755], [7.893, 8.162, 9.733], [2.905, 9.26, 7.864], [3.949, 9.099, 10.168], [5.178, 3.119, 10.087], [3.104, 10.103, 9.198], [1.441, 1.63, 7.567], [7.373, 2.01, 6.051], [2.531, 6.176, 7.581], [7.741, 3.559, 6.502], [5.068, 5.57, 7.861], [2.299, 7.861, 5.64], [6.284, 1.317, 8.322], [1.462, 0.146, 11.574], [1.385, 3.063, 9.883], [9.493, 8.399, 9.743], [5.684, 2.548, 12.857], [7.124, 0.194, 12.979], [8.574, 0.166, 7.593], [6.75, 9.283, 12.25], [7.752, 3.458, 8.158], [3.775, 8.855, 11.768], [5.17, 1.582, 9.412], [4.675, 2.466, 11.588], [6.992, 1.761, 13.425], [7.122, 0.737, 7.066], [2.515, 6.272, 5.963], [0.587, 4.054, 7.586], [2.753, 9.974, 12.354], [3.184, 2.886, 11.9], [3.501, 5.79, 9.919], [2.121, 0.061, 5.663], [1.067, 1.28, 5.998], [8.3, 6.704, 12.14], [4.037, 5.784, 5.486], [10.129, 0.573, 5.663], [1.329, 7.317, 10.427], [3.575, 5.255, 8.415], [0.416, 9.106, 7.088], [5.072, 0.963, 10.953], [7.108, 8.424, 6.667], [8.255, 5.213, 12.727], [5.492, 5.781, 6.3], [1.964, 9.177, 6.538], [7.148, 9.287, 10.655], [5.193, 8.987, 12.523], [1.657, 3.068, 8.303], [7.347, 8.009, 8.226], [1.481, 3.264, 11.52], [7.666, 6.733, 10.581], [6.373, 9.893, 6.508], [3.267, 7.324, 12.055], [1.912, 4.958, 11.752], [0.045, 8.135, 10.972], [0.985, 2.749, 5.289], [1.237, 5.369, 5.415], [3.837, 0.98, 8.744], [6.233, 7.219, 6.034], [6.572, 4.59, 5.974], [0.334, 4.105, 5.986], [7.496, 7.94, 12.886], [9.836, 4.178, 14.602], [2.321, 8.127, 22.891], [0.558, 3.194, 24.706], [4.07, 7.014, 23.178], [5.815, 5.607, 22.692], [0.488, 1.473, 20.908], [0.433, 9.409, 20.583], [7.574, 0.387, 24.643], [5.818, 0.042, 20.551], [4.066, 3.198, 24.704], [0.564, 0.385, 24.649], [4.063, 1.763, 23.179], [7.567, 8.092, 17.029], [0.57, 7.011, 23.184], [9.328, 5.278, 20.517], [7.561, 3.196, 24.702], [4.083, 1.432, 21.081], [7.586, 4.203, 20.659], [9.277, 6.886, 19.088], [5.71, 1.384, 19.103], [9.312, 4.346, 24.279], [9.052, 0.809, 18.808], [5.807, 5.248, 20.591], [2.308, 0.35, 22.694], [9.279, 0.069, 20.723], [0.599, 6.747, 20.955], [7.432, 2.703, 19.13], [2.312, 4.346, 24.279], [2.326, 0.029, 20.545], [5.813, 2.878, 22.884], [0.702, 7.89, 19.227], [4.062, 5.637, 24.645], [0.56, 1.76, 23.177], [4.076, 8.446, 24.706], [7.376, 7.792, 19.328], [5.734, 3.868, 19.013], [5.815, 4.347, 24.273], [7.569, 8.446, 24.704], [5.82, 8.13, 22.882], [4.061, 7.965, 19.412], [0.588, 4.213, 20.78], [9.313, 5.606, 22.698], [2.333, 5.321, 20.586], [1.918, 5.416, 15.868], [9.323, 9.599, 24.275], [9.323, 8.128, 22.89], [2.374, 3.902, 18.99], [2.352, 6.653, 19.06], [7.711, 9.346, 20.597], [0.574, 8.443, 24.711], [9.388, 3.645, 19.007], [4.077, 2.695, 19.492], [0.73, 2.754, 19.304], [7.565, 1.762, 23.173], [5.822, 9.596, 24.274], [7.515, 6.691, 21.013], [2.38, 9.126, 19.003], [5.817, 0.354, 22.692], [7.561, 5.639, 24.651], [7.569, 7.013, 23.178], [4.066, 0.387, 24.647], [2.311, 2.874, 22.894], [9.318, 0.353, 22.688], [2.306, 5.602, 22.696], [4.059, 6.715, 21.027], [4.961, 6.171, 14.468], [4.05, 4.158, 20.906], [4.061, 9.427, 20.852], [0.564, 5.635, 24.656], [2.321, 9.596, 24.279], [7.62, 1.456, 20.917], [9.312, 2.881, 22.886], [5.398, 5.434, 12.316], [5.169, 5.805, 13.386], [7.559, 1.657, 16.074], [7.399, 2.43, 17.111], [1.297, 6.22, 16.393], [8.214, 7.669, 16.143], [3.87, 8.653, 16.187], [7.007, 4.785, 9.589], [3.618, 9.417, 15.373], [10.166, 9.592, 17.922], [10.022, 0.342, 18.003], [10.266, 2.526, 15.735], [6.705, 1.893, 15.08], [0.311, 1.237, 17.55], [5.765, 6.6, 19.071], [0.682, 7.056, 16.942], [4.108, 7.867, 17.021], [8.838, 7.233, 15.296], [8.42, 0.776, 15.996], [2.442, 1.42, 19.131], [5.772, 9.101, 19.048]]}, "structure_after_r2SCAN": {"cell_angstrom": [10.5, 10.5, 30.0], "elements": "Si O Si O O O O O O Si O O Si O O O Si O O O Si O O O Si O O O O O Si O Si Si Si Si Si Si O O O O O Si Si O O O Si O O Si O Si Si O O Si O Si O O O O Si O O O O O Si O O O O Hf O O O O Hf O O Hf O Hf Hf O O O O O Hf O Hf O Hf O Hf Hf Hf O Hf O Hf O Hf O Hf O O Hf O O Hf O Hf O O O O O O Hf Hf Hf Hf O O O O Hf O O O O O O O O O Hf O O O C C O C C C Ag O O C Ag O O O O O O O O O", "tags": "110101100111101110000000111110101111000111001001001010011001101110010001122221121222121211112112111212122211222112112211121112211222222211112212111111111111111111111", "positions_angstrom": [[9.292, 3.909, 13.141], [8.312, 2.565, 13.101], [9.562, 9.841, 6.576], [9.83, 7.111, 12.063], [8.583, 8.67, 5.968], [10.429, 3.684, 12.057], [1.109, 1.573, 12.064], [3.155, 3.699, 8.131], [9.185, 4.072, 5.871], [2.463, 6.234, 11.078], [1.761, -0.011, 9.988], [0.27, 9.481, 11.776], [7.899, 8.145, 9.718], [2.905, 9.26, 7.864], [3.937, 9.061, 10.177], [5.113, 3.096, 10.09], [3.106, 10.083, 9.201], [1.441, 1.63, 7.567], [7.373, 2.01, 6.051], [2.531, 6.176, 7.581], [7.741, 3.559, 6.502], [5.068, 5.57, 7.861], [2.299, 7.861, 5.64], [6.284, 1.317, 8.322], [1.452, 0.099, 11.58], [1.387, 3.043, 9.896], [9.499, 8.347, 9.752], [5.683, 2.515, 12.843], [7.169, 0.149, 12.881], [8.574, 0.166, 7.593], [6.733, 9.234, 12.208], [7.752, 3.458, 8.158], [3.761, 8.809, 11.766], [5.168, 1.581, 9.405], [4.663, 2.428, 11.557], [6.996, 1.701, 13.306], [7.122, 0.737, 7.066], [2.515, 6.272, 5.963], [0.587, 4.054, 7.586], [2.739, 9.92, 12.374], [3.18, 2.816, 11.957], [3.497, 5.775, 9.927], [2.121, 0.061, 5.663], [1.067, 1.28, 5.998], [8.291, 6.677, 12.151], [4.037, 5.784, 5.486], [10.129, 0.573, 5.663], [1.327, 7.261, 10.455], [3.575, 5.255, 8.415], [0.416, 9.106, 7.088], [5.1, 0.928, 10.951], [7.108, 8.424, 6.667], [8.264, 5.21, 12.809], [5.492, 5.781, 6.3], [1.964, 9.177, 6.538], [7.142, 9.254, 10.635], [5.184, 8.952, 12.527], [1.657, 3.068, 8.303], [7.347, 8.009, 8.226], [1.498, 3.224, 11.531], [7.642, 6.744, 10.618], [6.373, 9.893, 6.508], [3.263, 7.28, 12.087], [1.94, 4.913, 11.791], [0.048, 8.086, 10.976], [0.985, 2.749, 5.289], [1.237, 5.369, 5.415], [3.828, 0.962, 8.768], [6.233, 7.219, 6.034], [6.572, 4.59, 5.974], [0.334, 4.105, 5.986], [7.478, 7.907, 12.902], [9.821, 4.125, 14.657], [2.607, 7.683, 22.443], [0.844, 2.75, 24.258], [4.356, 6.569, 22.729], [6.102, 5.163, 22.244], [0.764, 1.057, 20.445], [0.781, 8.963, 20.285], [7.86, -0.057, 24.195], [6.134, -0.354, 20.096], [4.352, 2.754, 24.256], [0.851, -0.06, 24.2], [4.35, 1.318, 22.731], [7.916, 7.794, 16.592], [0.856, 6.566, 22.736], [9.626, 4.898, 20.07], [7.848, 2.752, 24.254], [4.374, 1.032, 20.626], [7.872, 3.832, 20.278], [9.592, 6.508, 18.675], [6.032, 1.012, 18.674], [9.599, 3.902, 23.831], [9.254, 0.68, 18.483], [6.086, 4.876, 20.134], [2.595, -0.094, 22.246], [9.608, -0.372, 20.245], [0.895, 6.305, 20.532], [7.742, 2.351, 18.78], [2.598, 3.901, 23.831], [2.613, -0.362, 20.097], [6.1, 2.434, 22.436], [0.993, 7.503, 18.835], [4.349, 5.193, 24.197], [0.846, 1.316, 22.729], [4.362, 8.001, 24.258], [7.672, 7.41, 18.832], [6.014, 3.494, 18.623], [6.101, 3.903, 23.825], [7.856, 8.002, 24.256], [6.107, 7.686, 22.434], [4.347, 7.591, 18.938], [0.903, 3.791, 20.367], [9.599, 5.162, 22.25], [2.626, 4.918, 20.132], [2.102, 5.35, 15.242], [9.609, 9.154, 23.827], [9.61, 7.684, 22.442], [2.656, 3.526, 18.545], [2.629, 6.276, 18.63], [8.012, 8.951, 20.113], [0.861, 7.999, 24.263], [9.69, 3.366, 18.622], [4.369, 2.312, 19.046], [1.009, 2.399, 18.858], [7.852, 1.318, 22.725], [6.109, 9.151, 23.826], [7.793, 6.308, 20.551], [2.633, 8.76, 18.569], [6.104, -0.091, 22.244], [7.847, 5.195, 24.203], [7.856, 6.569, 22.73], [4.353, -0.057, 24.199], [2.597, 2.43, 22.446], [9.605, -0.091, 22.239], [2.592, 5.158, 22.248], [4.349, 6.313, 20.573], [5.106, 5.951, 14.461], [4.326, 3.752, 20.475], [4.353, 9.031, 20.382], [0.85, 5.191, 24.208], [2.608, 9.152, 23.831], [7.889, 1.029, 20.556], [9.598, 2.436, 22.438], [5.43, 5.358, 12.241], [5.259, 5.656, 13.343], [7.692, 1.352, 15.838], [7.789, 2.249, 16.806], [1.532, 6.113, 15.873], [8.698, 7.805, 15.703], [4.292, 8.623, 15.872], [7.574, 5.01, 9.373], [4.237, 9.544, 15.191], [10.186, 9.303, 17.889], [10.154, 0.074, 17.691], [10.459, 2.368, 15.509], [6.755, 1.651, 14.981], [0.51, 0.795, 17.127], [6.049, 6.228, 18.613], [0.977, 6.921, 16.537], [4.324, 7.684, 16.592], [9.481, 7.835, 14.86], [8.416, 0.354, 15.786], [2.71, 1.05, 18.697], [6.066, 8.722, 18.599]]}, "run_times": ["melt and quench of 2 cells with the learned potential PET-MAD, 64 runs (165 atoms): 2,186 to 5,695 s each on 4 vCPUs (AMD EPYC, Intel Xeon).", "r²SCAN relaxation, 126 runs (165 atoms): 220 to 1,682 s each on 16 vCPUs (AMD EPYC, Intel Xeon).", "HSE06 single point, 4 runs (165 atoms): 579 to 944 s each on 16 vCPUs (AMD EPYC, Intel Xeon)."]}